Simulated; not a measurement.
{"property": "core-level binding energies and their shifts (XPS)", "surface": "bare Si(100), with buckled dimers (p(2×2))", "species": "GaMe3 (trimethylgallium), after a reaction on the surface. It is split into C2H6Ga (bonded to the surface's Si) and CH3 (bonded to the surface's Si). Within the adsorbate 1 Ga–C bond opened.", "structure_from": "r²SCAN+rVV10 in our DFT code relaxed it, after a search with a learned potential. That search was for the whole adsorbate and met this product on the way, so other products may lie lower, and the barrier to it wasn't calculated. In that functional it lies at -2.91 eV from the clean slab and the free adsorbate.", "series": ["Core levels of the products of the adsorption of compounds of Ga on bare Si(100), with buckled dimers (p(2×2)), changing the ligands", "Core levels of the products of the adsorption of the compounds MMe3 on bare Si(100), with buckled dimers (p(2×2)), changing the central atom M", "Core levels of the products of the adsorption of GaMe3 on the bare (100) faces of group IV, changing the crystal", "Core levels of the products of the adsorption of GaMe3 on Si(100), changing how the surface is ended"], "slab": "The slab was cut from the bulk crystal, with 7 atomic layers and an H-capped back. The lowest 2 layers and their H are held. Here its cell has 56 Si, 25 H, Ga and 3 C in all, on 1.18 nm², which makes 0.85 of the added species per nm². The p(2×2) buckling stands in for the real face's closely related c(4×2).", "definition": "A binding energy is the energy that takes one electron out of that atom's core shell, with the other electrons relaxed and the nuclei held, as in the main line of an X-ray photoelectron spectrum (XPS). It counts from the clean face's vacuum level, with the substrate's own lines held where they are on the clean face, as spectra are aligned in practice. A measured spectrum counts from the sample's Fermi level, and so lies several eV lower, so it's the distances between the lines here, the substrate's included, that compare with one. A shift is this line less the other, so that a positive one is a higher binding energy. Its initial-state part is the change in the depth of the shell's Kohn–Sham level without a hole, and its final-state part is the rest, which is negative where the hole is better screened. Satellites, multiplets and vibrations are left out.", "method": "Plane-wave PAW DFT in VASP 6.6.1, in r²SCAN, HSE06 and PBEsol, all on that one structure, with a cutoff of 450 eV, real-space projectors, Gaussian smearing of 0.05 eV, a shifted 2×2 mesh, and the Coulomb kernel cut off across the vacuum. The PAW files are Si_GW, H, Ga_d and C. Each energy is the difference of two self-consistent total energies, with and without the hole (ΔSCF). The hole is spherical and has no spin, and the rest of the core is frozen. The runs have no spin. The electron leaves the slab. Our own classical correction turns the thin slab, with a hole in every cell, into a thick solid with one hole. It treats the hole as a charge in a layered dielectric (after Komsa and Pasquarello, Phys. Rev. Lett. 110, 095505, 2013), whose permittivity is the slab's own answer to a field in r²SCAN. With a hole the bands' fillings are held, with few or no empty bands, so VASP's warnings of too few bands and of their order are expected. The energy is minimised until a step gains under 3 meV, or for at most 16 steps (twice, if those still gain over 30), in PBEsol from the ground state's orbitals, and then in each other functional from the last one's. That aims at the state which grows out of the ground state, though where the hole pulls an empty level down, electrons can drift into it. HSE06 took one point of that mesh, plus r²SCAN's change from there to the whole mesh. Charges are Bader's, from critic2, and count the hole's own. They're only a rough guide to a shift, since a hole makes its atom's basin swell, and the border between two atoms of one element moves easily. So a species' gain of Bader electrons overstates what the hole draws from the slab, most of all where its atom is bonded to the surface. A bond here is a distance within about 0.4 Å of the sum of two covalent radii.", "scale": "The calculation gives only differences, so each functional is made to match one measured line of each element, which no shift depends on: Ga 2p3/2 at 1116.4 eV from the Fermi level in gallium (as given by the X-Ray Data Booklet), with HSE06 made to match r²SCAN on GaMe3 gas instead; C 1s at 290.84 eV in CH4 gas (as given by Wang and Chong, 2025); Si 2p3/2 at 107.1 eV in SiH4 gas (our estimate from the 107.3 eV that Ozaki et al., 2016 give for Si 2p, which we take for the doublet's centre). ", "known_errors": "Our lab check was on bare and ended faces of Si, Ge, diamond and SiC, small organic molecules on Si and Ge, and bare III–V faces. r²SCAN missed 31 measured shifts between two lines of one element in one sample by 0.12 eV on average, or 25% of their mean size (HSE06 by 0.12 eV and PBEsol by 0.14 eV), and by 0.6 at most, and had the right sign in 24 of the 25 of 0.2 eV or more. It missed 6 distances between lines of unlike elements by 0.17 eV on average, or 0.06% (HSE06 by 0.16 eV and PBEsol by 0.24 eV), and by 0.3 at most. In a change of those from one species or surface to another it missed by 0.23 eV, or 25% of the changes' mean size. That met our own marks. It had no case like this one, with such a species on this sort of substrate, so these values' errors may be larger. The scale of Ga is set in a metallic crystal, and carries over to other materials less well. On such scales r²SCAN's binding energies of gases were off from measurements by -0.1 to +0.1 eV for Sn, -1.2 to -0.3 eV for Ti, -1.1 to -0.3 eV for Cr, +0.3 to +0.4 eV for Fe and +0.2 to +0.9 eV for Co (at most 0.3%), and no other element was tested. A distance between such a line and another element's has that error too, and shifts between like compounds should be surer. On the molecules by which we chose the PAW files, r²SCAN's shifts differed on average from those of all-electron PySCF, whose whole core relaxes, by 0.04 eV for Ga (2%; 4 molecules; 0.29 eV in the final-state part alone), 0.05 eV for C (1%; 10 molecules; 0.03 eV in the final-state part alone) and 0.18 eV for Si (7%; 6 molecules; 0.11 eV in the final-state part alone). In tests on a few insulators and semiconductors, a line moved by 0.03 eV on average and 0.16 at most with the holes twice as far apart, at the same coverage (21 holes, in PBEsol); by 0.03 eV on average and 0.10 at most with a thicker slab (9 holes, in PBEsol); by 0.01 eV on average and 0.08 at most with a finer k-mesh (15 holes, in PBEsol); by 0.03 eV on average and 0.13 at most with a cutoff of 600 eV and exact projectors (9 holes, in r²SCAN). No shift of a surface species from a free molecule was checked against measurements, and such a one also has the error of the face's vacuum level. The lines are for this coverage, and include the field of the species in the other cells. In three PBEsol tests outside metals, a quarter of the coverage moved a line by 0.14 to 0.37 eV, or 14 to 27% of the species' change to the vacuum level. A line also depends on its structure: bonds 0.02 Å shorter moved one molecule's Hf 4f by 0.22 eV.", "substrate": {"about": "Its own lines are of a hole on one atom near the clean slab's middle, which is only 4 Å under its outermost atoms, moved by their initial-state shifts to the mean of that element's atoms there.", "binding_energy_eV": {"Si 2p3/2": {"r²SCAN": 104.24, "HSE06": 104.29, "PBEsol": 104.34}}, "standard_deviation_of_those_atoms'_levels_in_r²SCAN_eV": {"Si": 0.17}, "electronic_permittivity_in_the_slab's_middle_in_r²SCAN": 12.6, "change_of_the_vacuum_level_from_the_clean_face's_in_r²SCAN_eV": -0.56}, "lines": [{"line": "Ga 2p3/2", "atom": "Ga1", "which_is": "Ga in C2H6Ga, bonded to 2 C, and to Si of the surface", "atoms_like_it_with_itself": 1, "bond_lengths_ang": {"C": [1.96, 1.96], "surface Si": [2.38]}, "height_over_the_clean_face's_outermost_heavy_atom_ang": 1.7, "binding_energy_eV": {"r²SCAN": 1122.12, "HSE06": 1122.14, "PBEsol": 1121.94}, "shifts": [{"from": "free GaMe3's Ga bonded to 3 C", "eV": {"r²SCAN": -1.04, "HSE06": -1.02, "PBEsol": -1.14}, "initial-state_part_in_r²SCAN_eV": 1.3, "final-state_part_in_r²SCAN_eV": -2.34}], "in_r²SCAN": {"bader_charge_without_and_with_the_hole_e": [0.94, 0.86], "species'_gain_of_bader_electrons_with_the_hole": 0.73, "correction_for_the_hole's_images_already_included_eV": 2.65}}, {"line": "C 1s", "atom": "C2", "which_is": "C in CH3, bonded to 3 H, and to Si of the surface", "atoms_like_it_with_itself": 1, "bond_lengths_ang": {"H": [1.09, 1.09, 1.09], "surface Si": [1.88]}, "height_over_the_clean_face's_outermost_heavy_atom_ang": 1.5, "binding_energy_eV": {"r²SCAN": 288.87, "HSE06": 288.85, "PBEsol": 288.87}, "shifts": [{"from": "free GaMe3's C bonded to 3 H and Ga", "eV": {"r²SCAN": -0.71, "HSE06": -0.74, "PBEsol": -0.81}, "initial-state_part_in_r²SCAN_eV": 1.1, "final-state_part_in_r²SCAN_eV": -1.81}], "in_r²SCAN": {"bader_charge_without_and_with_the_hole_e": [-0.65, -1.39], "species'_gain_of_bader_electrons_with_the_hole": 0.23, "correction_for_the_hole's_images_already_included_eV": 2.65}}, {"line": "C 1s", "atom": "C3", "which_is": "C in C2H6Ga, bonded to 3 H and Ga", "atoms_like_it_with_itself": 2, "bond_lengths_ang": {"H": [1.09, 1.09, 1.09], "Ga": [1.96]}, "height_over_the_clean_face's_outermost_heavy_atom_ang": 3.0, "binding_energy_eV": {"r²SCAN": 288.87, "HSE06": 288.87, "PBEsol": 288.89}, "shifts": [{"from": "free GaMe3's C bonded to 3 H and Ga", "eV": {"r²SCAN": -0.71, "HSE06": -0.72, "PBEsol": -0.78}, "initial-state_part_in_r²SCAN_eV": 0.97, "final-state_part_in_r²SCAN_eV": -1.68}], "in_r²SCAN": {"bader_charge_without_and_with_the_hole_e": [-0.38, -1.22], "species'_gain_of_bader_electrons_with_the_hole": 0.37, "range_of_the_like_atoms'_initial-state_shifts_from_this_one_eV": [0.0, 0.09], "correction_for_the_hole's_images_already_included_eV": 2.99}}, {"line": "Si 2p3/2", "atom": "Si4", "which_is": "surface Si bonded to 3 Si, and to Ga of the species", "atoms_like_it_with_itself": 1, "bond_lengths_ang": {"Si": [2.36, 2.38, 2.41], "species Ga": [2.38]}, "height_over_the_clean_face's_outermost_heavy_atom_ang": -0.2, "binding_energy_eV": {"r²SCAN": 104.17, "HSE06": 104.23, "PBEsol": 104.29}, "shifts": [{"from": "the substrate's own line", "eV": {"r²SCAN": -0.08, "HSE06": -0.06, "PBEsol": -0.05}, "initial-state_part_in_r²SCAN_eV": -0.12, "final-state_part_in_r²SCAN_eV": 0.04}], "in_r²SCAN": {"bader_charge_without_and_with_the_hole_e": [0.05, -1.27], "correction_for_the_hole's_images_already_included_eV": 2.43}}, {"line": "Si 2p3/2", "atom": "Si5", "which_is": "surface Si bonded to 3 Si, and to C of the species", "atoms_like_it_with_itself": 1, "bond_lengths_ang": {"Si": [2.36, 2.37, 2.41], "species C": [1.88]}, "height_over_the_clean_face's_outermost_heavy_atom_ang": -0.2, "binding_energy_eV": {"r²SCAN": 104.36, "HSE06": 104.4, "PBEsol": 104.44}, "shifts": [{"from": "the substrate's own line", "eV": {"r²SCAN": 0.11, "HSE06": 0.11, "PBEsol": 0.1}, "initial-state_part_in_r²SCAN_eV": -0.11, "final-state_part_in_r²SCAN_eV": 0.22}], "in_r²SCAN": {"bader_charge_without_and_with_the_hole_e": [0.79, -0.63], "correction_for_the_hole's_images_already_included_eV": 2.41}}], "agreement_of_the_functionals": {"shifts_whose_sign_they_agree_on": 3, "shifts_whose_sign_they_disagree_on": 0, "other_shifts_within_0.1_eV_of_zero_in_one_or_more": 2, "their_mean_span": "0.06 eV, or 12% of the shifts' mean size"}, "clean_face's_top_atoms'_binding_energies_in_r²SCAN_eV": ["Si bonded to 3 Si, 0.0 Å deep: 103.74", "Si bonded to 4 Si, 1.5 Å deep: 104.27", "Si bonded to 3 Si, 0.7 Å deep: 104.46"], "structure": {"about": "In Å, with z along the outward normal. The atoms with lines are numbered, and the rest of the species and the slab's nearest atoms follow.", "cell_ang": [[10.872, 0.0, 0.0], [0.0, 10.872, 0.0], [0.0, 0.0, 23.0]], "atoms": ["Ga1 0.00 0.00 0.00", "C2 3.52 -2.63 -0.19", "C3 -0.24 -1.47 1.28", "Si4 1.35 -0.40 -1.92", "Si5 3.04 -2.13 -1.94", "H -1.21 -1.41 1.77", "H 0.53 -1.38 2.05", "H -0.13 -2.44 0.80", "H 4.29 -3.40 -0.23", "H 3.93 -1.77 0.36", "H 2.66 -3.02 0.35", "C -1.01 1.68 0.15", "H -1.03 2.03 1.19", "H -0.60 2.47 -0.48", "H -2.04 1.48 -0.14", "Si 2.18 1.39 -3.20", "Si 2.03 -3.88 -3.16", "Si 4.79 -1.11 -3.16", "Si -0.45 -1.26 -3.22", "Si -2.63 -7.32 -2.42", "Si -0.58 -6.51 -3.17", "Si -3.44 -9.37 -3.17", "Si -1.22 -3.31 -2.44", "Si 3.51 0.11 -4.70", "Si 0.37 -4.86 -1.75", "Si -5.09 -10.32 -1.75", "Si 0.82 -2.61 -4.71"]}, "run_times": ["the ground state of a slab in VASP, in PBEsol and then r²SCAN, with its answer to a field (85 atoms): 376 s on 16 vCPUs (Intel Xeon).", "the ground state of a slab in VASP, in PBEsol and then r²SCAN and then HSE06 (85 atoms): 599 s on 16 vCPUs (AMD EPYC).", "a core hole of a slab in VASP, in PBEsol and then r²SCAN, 5 runs (85 atoms): 180 to 310 s each on 16 vCPUs (AMD EPYC).", "a core hole of a slab in VASP, in PBEsol and then r²SCAN and then HSE06, 5 runs (85 atoms): 243 to 430 s each on 16 vCPUs (AMD EPYC, Intel Xeon)."]}